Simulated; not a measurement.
{"formula": "Tm2OS2", "space_group": "P2_1/c", "property": "large polarons", "method": {"name": "r²SCAN, by Fröhlich's model and Feynman's solution of it, from the band masses, the Born charges and the vibrations at Γ", "program": "our DFT code", "known_error": "In our tests on six simple semiconductors and halides, the electrons' coupling lay within 20% of the value that follows from measurements in five (listed by Devreese, arXiv:cond-mat/0004497) and was half of it in CuCl (whose measured phonon we took from memory), and holes, edges of d or f bands and compounds of Pb, Bi or Po weren't tested; none of those tests used our PAW files with 4f in the core."}, "notes": ["With 4f held in the core, the band edges are those of the other electrons, and the real crystal may have a 4f level between them.", "Masses are in electron masses, at the polar phonons' energy from each band edge, and α is the Fröhlich coupling. The model leaves out short-range forces, which can trap a carrier whatever its α.", "Here k is in the reciprocal vectors of the cell that is given.", "The remaining notes are on the crystal's structure and ground state.", "Tm is calculated as trivalent, with its 4f electrons held in the core, so their moment and levels are left out. Its PAW file is pslibrary's, regenerated with an added f projector that was set by agreement with VASP.", "Tm's empty 4f level may really lie below the conduction band, and narrow the gap.", "The gap in r²SCAN is usually too narrow, unless a real 4f level lies inside it."], "structure": {"cell": {"a": 8.144, "b": 6.757, "c": 6.757, "beta": 99.61}, "sites": [["Tm", "4e", 0.0748, 0.1462, 0.3248], ["Tm", "4e", 0.3605, 0.5532, 0.2502], ["O", "4e", 0.1162, 0.0869, 0.65], ["S", "4e", 0.1813, 0.6309, 0.5802], ["S", "4e", 0.4246, 0.2226, 0.4693]], "relaxed_in": "r²SCAN", "starting_structure": "a calculated one from the Materials Project"}, "values": {"electron_frohlich_coupling": 3.3, "electron_polaron_binding_meV": 151, "electron_polaron_mass_m_e": 5.8, "hole_frohlich_coupling": 2.04, "hole_polaron_binding_meV": 93, "hole_polaron_mass_m_e": 1.6, "mean_longitudinal_polar_phonon_meV": 44}, "ground_state": {"method": "r²SCAN", "program": "our DFT code", "energy_above_hull_meV_per_atom": 19, "magnetic_order_without_4f_moments": "none"}, "notes_on_the_results": {"notes": ["ε∞ is 5.77 and ε₀ is 16.4, and 1/ε∞ − 1/ε₀, as a mean over directions, is 0.112. The longitudinal polar modes that screen most lie between 33 and 63 meV.", "Electrons, at a point near k = (0.4, 0.33, −0.04): the conductivity mass is 2.3, and α uses ⟨√m⟩² = 2.6. Summed over the polar modes, α is 3.30, and with a mean phonon of 44 meV the length √(ħ/2mω) is 5.8 Å. The polaron is bound by 151 meV, and its mass is 5.8. With the band's anisotropy, the coupling adds to the polaron's mass, to first order, as α = 4.19 would in a round band. By direction and band, the masses run from about 1.1 to 11 or more, so one mass stands for them only roughly. So heavy a carrier, with so short a length, may really be a small polaron, which this model doesn't describe. The band is no ellipsoid, and by a rough estimate its warping could change the polaron's mass by a tenth to a fifth.", "Holes, at Γ: the conductivity mass is 0.97, and α uses ⟨√m⟩² = 1.0. Summed over the polar modes, α is 2.04, and with a mean phonon of 44 meV the length √(ħ/2mω) is 9.1 Å. The polaron is bound by 92.7 meV, and its mass is 1.6. With the band's anisotropy, the coupling adds to the polaron's mass, to first order, as α = 2.57 would in a round band. By direction and band, the masses run from about 0.34 to 2.2 or more, so one mass stands for them only roughly.", "Each band within 0.12 eV of an edge is calculated out to 0.4 Å⁻¹ from it, and interpolated smoothly between the calculated directions. The conductivity mass is from the carriers' mean squared speed in those bands, by Boltzmann's weights. Their kT is set to two fifths of the phonons' energy, so that a parabolic band's current would be carried at that energy.", "For the coupling and the range of masses, a band is taken as a parabola in each direction, which understates α and the polaron's mass where it flattens further out. Where it doesn't reach the phonons' energy, the parabola is fitted where it comes nearest to that, and is rough. In the coupling, a split-off band counts by its Boltzmann factor at 300 K, or is left out if it's over 0.04 eV away and flat in some direction. A polaron's mass is the conductivity mass times the factor that Feynman's whole solution gives for the ellipsoid that best fits its band."]}, "run_times": {"this_property": ["Our DFT code, r²SCAN DFPT Γ-point phonons, permittivity and Born charges with their ground state (20 atoms, 30 k-points, 96-point k-mesh for the field's response in a reduced basis): 8.4 min on 16 vCPUs (Intel Xeon).", "Our DFT code, r²SCAN single point with band energies, 2 runs (20 atoms, 30 k-points): 20 s (bands at 393 k-points) and 22 s (bands at 105 k-points) on 16 vCPUs.", "Our DFT code, r²SCAN single point with band energies (20 atoms, 30 k-points, bands at 1 k-point): 15 s on 4 vCPUs (Intel Xeon).", "Our DFT code, r²SCAN single point with band energies (20 atoms, 30 k-points, bands at 169 k-points): 51 s on 16 vCPUs (Intel Xeon).", "Together these used 2.7 vCPU-hours."]}}